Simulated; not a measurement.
{"formula": "Ni3Pd3S8", "space_group": "R-3m", "property": "orbital make-up of the electronic states", "method": {"name": "r²SCAN, with Löwdin's projections of the states", "program": "our DFT code", "known_error": "In our tests on 61 crystals, our DFT code and VASP agreed within 0.05 eV on a centre and 1 point on a share nine times in ten, but another choice of orbitals often changes a share by 10 to 60% of itself, and typically moves a centre by 0.1 eV, or by 0.3 for an early metal's d and 0.7 for a metal's p."}, "notes": ["Our DFT code projects the states on free atoms' orbitals, made orthogonal by Löwdin's method, and our own script averages over energy, so counts and shares are approximate.", "A shell's centre is the mean energy of the middle 80% of its filled states, over all its element's atoms, and its marks are the means around their 10% and 90% points. Its count includes its share of the bonds, so a formally empty shell has one too.", "Energies are from the Fermi level, and states are counted down to −12 eV, or −17 for S 3p. A shell may have gaps between its marks, so its centre is a mean and needn't be a level. Weight in a distant band can pull a mark far out, and the centre too.", "Densities of states are of both spins, and are converged to about 5%, except beside narrow peaks and in dips. Those at the Fermi level are averaged over about 0.1 eV, so beside a steep edge they take in its tail.", "The rest of the states lies in shells that aren't named, such as most elements' outer s, or in no orbital, as between the atoms. Most metals' empty p shells aren't projected on, so their neighbours' counts and shares take in part of that weight."], "caution": "The crystal's structure or ground state is in some doubt; see the notes after the results.", "structure": {"cell": {"a": 6.842, "c": 17.102}, "sites": [["Ni", "9d", 0.5, 0, 0.5], ["Pd", "3a", 0, 0, 0], ["Pd", "6c", 0, 0, 0.3727], ["S", "6c", 0, 0, 0.2361], ["S", "18h", 0.1519, 0.8481, 0.0918]], "relaxed_in": "r²SCAN", "starting_structure": "a calculated one from the Alexandria database"}, "values": {"filled_shells": {"Ni 3d": {"electrons_per_atom": 8.5, "centre_eV": -3.01, "lower_mark_eV": -5.1, "upper_mark_eV": -1.6}, "Pd 4d": {"electrons_per_atom": 8.8, "centre_eV": -3.6, "lower_mark_eV": -6.1, "upper_mark_eV": -1.3}, "S 3p": {"electrons_per_atom": 4.5, "centre_eV": -4.43, "lower_mark_eV": -6.7, "upper_mark_eV": -1.2}}, "states_at_the_fermi_level_per_eV_per_atom": 0.43, "mean_states_per_eV_per_atom_in_ranges_from_the_fermi_level": {"−1.5 to 0 eV": 0.48, "−0.3 to 0 eV": 0.35, "0 to 0.3 eV": 0.49, "0 to 1.5 eV": 0.7}, "shares_at_the_fermi_level_percent": {"S 3p": 52, "Ni 3d": 22, "Pd 4d": 19, "the rest": 7}, "states_at_the_fermi_level_per_eV_per_atom_of_its_element": {"Ni 3d": 0.44, "Pd 4d": 0.38, "S 3p": 0.39}}, "ground_state": {"method": "r²SCAN", "program": "our DFT code", "energy_above_hull_meV_per_atom": 69, "magnetic_order": "ferromagnetic", "kind_of_order_is_decided_in_this_method": false}, "notes_on_the_results": {"notes": ["Within 1.5 eV of the Fermi level the density of states, per eV and atom and averaged over about 0.1 eV, is highest (0.90) at +0.75 eV. Within 1.5 eV of the Fermi level it is lowest (0.32) at −0.25 eV.", "The remaining notes are on the crystal's structure and ground state.", "The magnetic order is undecided, since the lowest states are too close to rank with confidence. DFT often gives a metal weak moments that the real one lacks, so this one's may not be real."]}, "run_times": {"this_property": ["Our DFT code, r²SCAN single point with density of states (14 atoms, 7×7×7 k-mesh, 12×12×12 k-mesh for the density of states, spin-polarised): 65 s on 16 vCPUs (AMD EPYC)."]}}